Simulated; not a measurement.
{"formula": "Cu3AsS3", "space_group": "C2/c", "property": "Bader charges", "method": {"name": "r²SCAN, with Bader's analysis of the density", "program": "our DFT code", "known_error": "In our tests on over 100 crystals, our DFT code's and VASP's mean charges of an element differed by 0.01 e in the median, and by about 0.3 e at most, in perchlorates, where our DFT code's match a calculation with all the electrons."}, "notes": ["Sites are numbered by element in the order of the structure's list, and are given only where an element's atoms differ by 0.05 e or more.", "A Bader charge is not an oxidation state: in a salt it's usually smaller, and in an alloy it also counts how the atoms share the space.", "Our own script averages the atoms' charges, and gives any maximum of the density on a bond between two like atoms of a non-metal or metalloid to those atoms.", "The remaining notes are on the crystal's structure and ground state.", "r²SCAN puts Cu's and Ag's filled d levels too high, so such a compound's gap is typically 0.6 to 1.1 eV too narrow, and can close."], "caution": "The crystal's structure or ground state is in some doubt; see the notes after the results.", "values": {"mean_charges_e": {"Cu": 0.5, "As": 0.72, "S": -0.74}, "charges_of_unlike_sites_e": {"Cu1": 0.46, "Cu2": 0.52, "Cu3": 0.51}, "mean_basin_volumes_Å3": {"Cu": 13.5, "As": 18.0, "S": 21.7}}, "structure": {"cell": {"a": 11.454, "b": 6.067, "c": 15.044, "beta": 108.65}, "sites": [["Cu", "8f", 0.0656, 0.1027, 0.4391], ["Cu", "8f", 0.1114, 0.0098, 0.7031], ["Cu", "8f", 0.1354, 0.4986, 0.8889], ["As", "8f", 0.1673, 0.4677, 0.067], ["S", "8f", 0.0604, 0.3551, 0.1641], ["S", "8f", 0.1367, 0.1338, 0.8476], ["S", "8f", 0.1761, 0.1528, 0.5902]], "relaxed_in": "r²SCAN", "starting_structure": "a guess, made by putting other elements into another crystal's structure, and relaxing or resizing it with learned potentials"}, "ground_state": {"method": "r²SCAN", "program": "our DFT code", "energy_above_hull_meV_per_atom": 57, "magnetic_order": "none"}, "notes_on_the_results": {"notes": ["The remaining notes are on the crystal's structure and ground state.", "Another structure of this formula, one from the Materials Project in space group I-43m, lies 6 meV per atom below the crystal."]}, "run_times": {"this_property": ["Our DFT code, r²SCAN single point with Bader charges (28 atoms, 72 k-points): 35 s on 16 vCPUs (Intel Xeon)."]}}